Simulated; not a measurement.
{"formula": "CrNbO4", "space_group": "Pbcn", "property": "orbital make-up of the electronic states", "method": {"name": "r²SCAN+U (U = 1 eV on Cr), with Löwdin's projections of the states", "program": "our DFT code", "known_error": "In our tests on eleven compounds of Cr to Ni, VASP's U, which acts on other orbitals than our DFT code's, gave the d states 1 to 9 points more of the valence edge, in one made the lowest empty state another band's, and moved the d states' centre up by up to 0.4 eV and the anion's p down by up to 0.6 in the five where those were compared, while another choice of orbitals often changes a share by 10 to 60% of itself."}, "notes": ["Our DFT code projects the states on free atoms' orbitals, made orthogonal by Löwdin's method, and our own script averages over energy, so counts and shares are approximate.", "A shell's centre is the mean energy of the middle 80% of its filled states, over all its element's atoms, and its marks are the means around their 10% and 90% points. Its count includes its share of the bonds, so a formally empty shell has one too.", "What a shell has below the lowest energy that is counted, as in the 2s bands of N, O and F, is left out, so its count can be short.", "Energies are from the valence-band top, and states are counted down to −12 eV. A shell may have gaps between its marks, so its centre is a mean and needn't be a level. Weight in a distant band can pull a mark far out, and the centre too.", "The U lowers the filled states of the shell that it acts on and raises the empty ones, so these figures depend on its size.", "The shares of the highest filled and the lowest empty state are means over any states that are degenerate with them. Those within 0.3 eV can differ, since a flatter band nearby can outweigh that state.", "The rest of the states lies in shells that aren't named, such as most elements' outer s, or in no orbital, as between the atoms. Most metals' empty p shells aren't projected on, so their neighbours' counts and shares take in part of that weight.", "The remaining notes are on the crystal's structure and ground state.", "In our tests on oxides, the gap in r²SCAN with a U missed measured ones by 0.5 eV on average, and was about as often too wide as too narrow.", "r²SCAN+U can choose the wrong magnetic order, or give one to a crystal that really has none."], "structure": {"cell": {"a": 4.659, "b": 5.579, "c": 9.946}, "sites": [["Cr", "4a", 0, 0, 0], ["Nb", "4c", 0, 0.3449, 0.25], ["O", "8d", 0.2172, 0.2689, 0.0867], ["O", "8d", 0.2232, 0.0394, 0.3338]], "relaxed_in": "r²SCAN+U (U = 1 eV on Cr)", "starting_structure": "a calculated one from the Alexandria database"}, "values": {"filled_shells": {"Cr 3d": {"electrons_per_atom": 4.0, "centre_eV": -2.46, "lower_mark_eV": -5.5, "upper_mark_eV": -0.5}, "Nb 4d": {"electrons_per_atom": 2.5, "centre_eV": -5.02, "lower_mark_eV": -6.5, "upper_mark_eV": -2.4}, "O 2p": {"electrons_per_atom": 4.9, "centre_eV": -3.71, "lower_mark_eV": -6.0, "upper_mark_eV": -1.6}}, "shares_within_0.3_eV_of_the_valence_band_top_percent": {"Cr 3d": 51, "O 2p": 42, "Nb 4d": 3, "the rest": 4}, "shares_within_0.3_eV_of_the_conduction_band_bottom_percent": {"Nb 4d": 48, "Cr 3d": 32, "O 2p": 12, "the rest": 7}, "shares_of_the_highest_filled_state_percent": {"Cr 3d": 50, "O 2p": 43, "Nb 4d": 3, "the rest": 4}, "shares_of_the_lowest_empty_state_percent": {"Nb 4d": 48, "Cr 3d": 35, "O 2p": 9, "the rest": 7}, "other_spins_edge_below_the_valence_band_top_eV": 1.23, "other_spins_edge_above_the_conduction_band_bottom_eV": 0.2, "top_and_bottom_have_opposite_spins": false}, "ground_state": {"method": "r²SCAN+U", "program": "our DFT code", "energy_above_hull_meV_per_atom": 0, "magnetic_order": "ferromagnetic"}, "run_times": {"this_property": ["Our DFT code, r²SCAN+U single point with density of states (24 atoms, 90 k-points, 720-point k-mesh for the density of states, spin-polarised): 76 s on 16 vCPUs (AMD EPYC)."]}}